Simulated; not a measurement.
{"formula": "Ca3Al2(SeO3)6", "space_group": "R-3c", "property": "spin–orbit splittings at the band edges", "method": {"name": "r²SCAN with spin–orbit coupling", "program": "dft", "known_error": "In our tests on 11 semiconductors with no atom heavier than tellurium, r²SCAN's split-off energies were typically 5% under the measured ones (in Carrier and Wei, arXiv:cond-mat/0403409), while its gaps are usually too narrow, and its spin splittings have had only one test against measurement (Sakano et al., arXiv:1205.3005)."}, "notes": ["The bands, and so the gap, were made self-consistent with spin–orbit coupling, with no atom moved.", "The crystal has an inversion, which with time reversal keeps every level twofold, so no band's spins are split.", "Coordinates of k are in the reciprocal axes of the conventional cell.", "The remaining notes are on the crystal's structure and ground state.", "The gap in r²SCAN is typically 20 to 30% too narrow, by our tests."], "values": {"r²SCAN_gap_without_the_coupling_eV": 4.33, "r²SCAN_gap_with_the_coupling_eV": 4.32, "valence_top_at": "zone-boundary point k = (0, 0.5, 1)", "conduction_bottom_at": "Γ", "valence_spin_splitting_meV": 0, "valence_spin_splitting_coefficient_α_eV_Å": 0, "conduction_spin_splitting_meV": 0, "conduction_spin_splitting_coefficient_α_eV_Å": 0}, "structure": {"cell": {"a": 8.452, "c": 38.106}, "sites": [["Ca", "18e", 0.4112, 0, 0.25], ["Al", "6a", 0, 0, 0.25], ["Al", "6b", 0, 0, 0], ["Se", "36f", 0.0058, 0.2905, 0.8039], ["O", "36f", 0.0504, 0.1982, 0.0305], ["O", "36f", 0.057, 0.2263, 0.3899], ["O", "36f", 0.0925, 0.213, 0.2207]], "relaxed_in": "r²SCAN", "starting_structure": "a guess, made by putting other elements into another crystal's structure, and relaxing or resizing it with learned potentials"}, "ground_state": {"method": "r²SCAN", "program": "dft", "energy_above_hull_meV_per_atom": 0, "magnetic_order": "none"}, "notes_on_the_results": {"notes": ["Without the coupling, neither edge is a threefold level that lies clear of the other bands, so no split-off energy is given."]}, "run_times": {"this_property": ["r²SCAN+SOC single point with band energies (58 atoms, 16 k-points, with a search for the band edges over many further k-points): 46 s on 16 vCPUs (Intel Xeon)."]}}